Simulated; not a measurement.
{"formula": "Zr8MoSn2", "space_group": "Immm", "property": "magnetic ground state among collinear orders", "method": {"name": "r²SCAN", "program": "dft", "known_error": "On metals with no moment on V to Ni or in an f shell in our tests, it told rightly whether a magnet has a net moment or is an antiferromagnet in 4 of 7, gave moments to 7 of 18 that have no magnetic order, and made weak magnets' moments several times too large. Its competing phases and elements may have used any of our builds. Put on one zero, their energies agreed within 0.13 meV per atom in nine of ten, but about one magnetic run in fifty ended in another state."}, "notes": ["The moments are spins alone, and a site's is that within a sphere whose radius is about 0.4 of its atom's shortest bond.", "A label such as Zr1 counts that element's sites, in the structure's order.", "The values leave out spin–orbit coupling."], "caution": "Some of these results are doubtful; see the notes after them.", "structure": {"cell": {"a": 5.105, "b": 6.666, "c": 14.397}, "sites": [["Zr", "4g", 0, 0.2543, 0], ["Zr", "4i", 0, 0, 0.1754], ["Zr", "8l", 0, 0.2356, 0.364], ["Mo", "2b", 0, 0.5, 0.5], ["Sn", "4j", 0.5, 0, 0.3136]], "relaxed_in": "r²SCAN", "starting_structure": "a calculated one from the Alexandria database"}, "values": {"magnetic_order": "ferromagnetic", "kind_of_order_is_decided_in_this_method": false, "net_moment_μB_per_formula_unit": 0.49, "magnetisation_T": 0.023, "site_moments_μB": {"Zr1": 0.05, "Zr2": 0.09}, "spin_polarisation_at_fermi_level_percent": -10}, "ground_state": {"method": "r²SCAN", "program": "dft", "energy_above_hull_meV_per_atom": 83}, "notes_on_the_results": {"notes": ["The polarisation is averaged over about 0.1 eV, and is negative since it favours the minority spin.", "The magnetic order is undecided, since the lowest states are too close to rank with confidence. One of them has no moments, and the values are for another. DFT often gives a metal weak moments that the real one lacks, so this one's may not be real.", "This is the lowest state found from seven collinear starts. With the full k-points, and relaxed only where that promised a gain, the best other state, which has no moments, lies 0.6 meV per magnetic atom higher. The atoms that count as magnetic here are 1/4 of the Zr.", "Its states at the Fermi level have no value with spin–orbit coupling, since the ground state and the further runs with it and without it don't all have the same net moment, which may or may not be the coupling's doing."]}}